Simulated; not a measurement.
{"formula": "K2CoV2O7", "space_group": "P-42_1m", "property": "Bader charges", "method": {"name": "r²SCAN+U (U = 2.3 eV on Co and 1 eV on V), with Bader's analysis of the density", "program": "our DFT code", "known_error": "In our tests on over 100 crystals, our DFT code's and VASP's mean charges of an element differed by 0.01 e in the median, and by about 0.3 e at most, in perchlorates, where our DFT code's match a calculation with all the electrons."}, "notes": ["Sites are numbered by element in the order of the structure's list, and are given only where an element's atoms differ by 0.05 e or more.", "A Bader charge is not an oxidation state: in a salt it's usually smaller, and in an alloy it also counts how the atoms share the space.", "Our own script averages the atoms' charges, and gives any maximum of the density on a bond between two like atoms of a non-metal or metalloid to those atoms.", "The remaining notes are on the crystal's structure and ground state.", "In our tests on oxides, the gap in r²SCAN with a U missed measured ones by 0.5 eV on average, and was about as often too wide as too narrow.", "r²SCAN+U can choose the wrong magnetic order, or give one to a crystal that really has none."], "caution": "The crystal's structure or ground state is in some doubt; see the notes after the results.", "values": {"mean_charges_e": {"K": 0.88, "Co": 1.43, "V": 2.26, "O": -1.1}, "charges_of_unlike_sites_e": {"O1": -1.18, "O2": -1.03, "O3": -1.12}, "mean_basin_volumes_Å3": {"K": 20.0, "Co": 11.9, "V": 7.7, "O": 18.2}}, "structure": {"cell": {"a": 8.454, "c": 5.577}, "sites": [["K", "4e", 0.1606, 0.6606, 0.4907], ["Co", "2a", 0, 0, 0], ["V", "4e", 0.3576, 0.8576, 0.0513], ["O", "2c", 0, 0.5, 0.8432], ["O", "4e", 0.3545, 0.8545, 0.756], ["O", "8f", 0.089, 0.1796, 0.8276]], "relaxed_in": "r²SCAN+U (U = 2.3 eV on Co and 1 eV on V)", "starting_structure": "a calculated one from the Materials Project"}, "ground_state": {"method": "r²SCAN+U", "program": "our DFT code", "energy_above_hull_meV_per_atom": 0, "magnetic_order": "ferromagnetic", "kind_of_order_is_decided_in_this_method": false}, "notes_on_the_results": {"notes": ["The basins leave out 2% of the cell, where the density is under 0.001 electrons per bohr³.", "The remaining notes are on the crystal's structure and ground state.", "The magnetic order is undecided, since the lowest states are too close to rank with confidence."]}, "run_times": {"this_property": ["Our DFT code, r²SCAN+U single point with Bader charges (24 atoms, 128 k-points, spin-polarised): 51 s on 16 vCPUs (AMD EPYC)."]}}